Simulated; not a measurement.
{"material": "amorphous SiSnO₄ on 4H-SiC", "family": "amorphous insulators on GaN and silicon carbide", "design": {"channel": "4H-SiC", "host": "Si", "guest": "Sn", "share": 0.5, "nitrogen": 0}, "what": "one cell of amorphous SiSnO₄", "formula": "Sn19O76Si19", "method": "Quenched from the melt with the learned potential PET-MAD, which also gave the vibrations, and relaxed with its cell in r²SCAN (our DFT code). The gap with vibrations is from one snapshot, so its difference from the gap at rest is noisy. A gap is at Γ. It passes over one filled level for every 20 anions, and up to as many empty ones that are spread over fewer than ten atoms. The optical permittivity is from r²SCAN in VASP.", "check_against_measurements": {"summary": "Barriers for holes were compared with 18 photoemission values from three groups, mostly of simple oxides on GaN. A change of insulator within one group's values was 0.63 eV off, against 1.03 eV for predicting no change, but among the metal oxides alone it was hardly better than predicting no change. Barriers for electrons failed the same check (1.6 eV off, no better than no change), and oxynitrides, the interface's own dipole and the other properties are unchecked.", "properties": {"barrier for holes": {"bar": "missed, with an error in a change of 0.63 eV, where 0.5 was allowed and predicting no change gives 1.03", "least_change_taken_as_resolved": "0.65 eV"}}, "failed": {"barrier for electrons": "an error in a change of 1.63 eV, against a bar of 0.50 and 1.60 for predicting no change"}}, "known_limit": "Against 12 measured cases on GaN and SiC, ten of this method's conduction edges were within about 0.8 eV, as often high as low. MgO's was about 3 eV too low, and that of an oxide of Al and Ti 1.5 eV too high. So a change in the barrier for electrons between insulators was no better than predicting none.", "caveats": ["By our own rule, a cell is partly crystallised if its cations' strongest Bragg peak is over half a perfect crystal's. Glassy ones have 0.15 to 0.4 of it, and some lie between.", "The hybrid's gaps of these glasses can miss those of real films by about 2 eV either way. Silica's is 9.9 eV against a measured 8.9 (Afanas'ev and Stesmans, 2000), and MgO's barriers on GaN are 2.3 eV for holes and 0.1 for electrons, against a measured 1.2 and 2.8 (Supardan and colleagues, 2019)."], "quench_ps": 14.1, "partly_crystallised": false, "density_g_cm3": 3.761, "optical_permittivity_zz": 2.648, "gap_ev": {"r2scan": 2.703, "hse06": 3.801, "dielectric_dependent_pbe0": 5.822, "dielectric_dependent_pbe0_with_vibrations": 5.552}, "cations": {"Si": {"anions_around": 4.0, "median_bond_angstrom": 1.624}, "Sn": {"anions_around": 5.053, "median_bond_angstrom": 2.001}}, "largest_force_left_ev_angstrom": 0.044, "structure_from_learned_potential": {"lattice_angstrom": [[12.011, 0.0, 0.0], [0.0, 12.011, 0.0], [0.0, 0.0, 12.011]], "sites_fractional": [["Si", 0.7922, 0.6546, 0.9016], ["O", 0.2411, 0.5341, 0.8826], ["O", 0.5824, 0.857, 0.7301], ["O", 0.2572, 0.2084, 0.5891], ["O", 0.3452, 0.213, 0.0826], ["O", 0.8531, 0.775, 0.8882], ["Si", 0.8657, 0.8597, 0.4921], ["Si", 0.5816, 0.3512, 0.2298], ["O", 0.5783, 0.4203, 0.114], ["Sn", 0.1438, 0.8017, 0.4948], ["O", 0.2673, 0.5198, 0.1069], ["O", 0.5767, 0.0618, 0.8705], ["Sn", 0.369, 0.4626, 0.8063], ["O", 0.7789, 0.1779, 0.5738], ["O", 0.3687, 0.3006, 0.7864], ["O", 0.0147, 0.2876, 0.3258], ["O", 0.6695, 0.8431, 0.1915], ["Sn", 0.0921, 0.0138, 0.0627], ["O", 0.7652, 0.6618, 0.2548], ["O", 0.9863, 0.9248, 0.9821], ["Sn", 0.4448, 0.7192, 0.3964], ["Si", 0.9349, 0.4857, 0.0014], ["O", 0.7205, 0.5813, 0.4795], ["O", 0.0203, 0.0972, 0.1816], ["Si", 0.7932, 0.3316, 0.8851], ["Sn", 0.2969, 0.6755, 0.6602], ["O", 0.2352, 0.9689, 0.1222], ["O", 0.4207, 0.8884, 0.3017], ["O", 0.7872, 0.7914, 0.577], ["O", 0.5388, 0.2586, 0.9689], ["O", 0.4247, 0.0519, 0.6936], ["O", 0.667, 0.4144, 0.3118], ["O", 0.8943, 0.7648, 0.1056], ["O", 0.7508, 0.0477, 0.1855], ["Sn", 0.558, 0.7039, 0.7997], ["Sn", 0.4606, 0.9336, 0.8293], ["O", 0.1735, 0.8597, 0.347], ["O", 0.5859, 0.6691, 0.6239], ["O", 0.3485, 0.8421, 0.711], ["Si", 0.0779, 0.1682, 0.2806], ["Si", 0.5694, 0.3881, 0.9837], ["O", 0.731, 0.654, 0.025], ["Sn", 0.4714, 0.1182, 0.0144], ["O", 0.1428, 0.7242, 0.641], ["O", 0.8692, 0.988, 0.544], ["O", 0.4049, 0.1008, 0.2467], ["Sn", 0.3633, 0.9478, 0.5797], ["Si", 0.1967, 0.4811, 0.9967], ["O", 0.8201, 0.3609, 0.756], ["O", 0.301, 0.7171, 0.4931], ["Si", 0.6881, 0.1251, 0.2756], ["Si", 0.6826, 0.9555, 0.1155], ["Sn", 0.2739, 0.8479, 0.221], ["Sn", 0.0911, 0.4405, 0.3611], ["O", 0.8907, 0.5629, 0.9001], ["Si", 0.715, 0.7838, 0.3022], ["O", 0.4056, 0.0506, 0.4576], ["O", 0.4341, 0.3222, 0.5413], ["Sn", 0.4308, 0.2147, 0.6635], ["Sn", 0.9037, 0.21, 0.4546], ["Si", 0.8759, 0.8501, 0.9983], ["O", 0.2123, 0.3486, 0.9799], ["Sn", 0.7968, 0.4834, 0.3774], ["O", 0.1672, 0.5712, 0.2964], ["O", 0.1476, 0.1421, 0.9788], ["O", 0.4718, 0.8393, 0.5159], ["O", 0.0661, 0.5012, 0.0188], ["O", 0.829, 0.3647, 0.4955], ["O", 0.61, 0.4468, 0.6126], ["O", 0.7548, 0.2011, 0.8885], ["O", 0.2007, 0.1468, 0.3488], ["O", 0.8067, 0.8563, 0.3681], ["O", 0.5596, 0.0006, 0.0877], ["O", 0.6915, 0.4072, 0.9289], ["O", 0.4572, 0.3438, 0.2792], ["O", 0.6245, 0.2239, 0.2072], ["Sn", 0.3269, 0.2451, 0.2667], ["O", 0.2518, 0.3625, 0.3646], ["O", 0.6993, 0.628, 0.811], ["Sn", 0.7249, 0.331, 0.6284], ["O", 0.5936, 0.0438, 0.3345], ["O", 0.8987, 0.3591, 0.9677], ["O", 0.6505, 0.9923, 0.5502], ["O", 0.985, 0.8069, 0.481], ["O", 0.4867, 0.4734, 0.9203], ["O", 0.9475, 0.5201, 0.3418], ["O", 0.4159, 0.6243, 0.7663], ["O", 0.6135, 0.7625, 0.3891], ["O", 0.4942, 0.5717, 0.4569], ["O", 0.014, 0.0921, 0.3883], ["O", 0.7521, 0.0461, 0.738], ["O", 0.4926, 0.7968, 0.9186], ["Si", 0.6021, 0.5614, 0.54], ["Si", 0.4604, 0.0199, 0.3373], ["O", 0.6095, 0.2205, 0.7145], ["O", 0.1694, 0.2508, 0.1784], ["O", 0.1238, 0.4398, 0.5206], ["O", 0.3581, 0.6816, 0.2565], ["Si", 0.7604, 0.0456, 0.6033], ["O", 0.764, 0.9242, 0.0129], ["Si", 0.8184, 0.6535, 0.1286], ["Si", 0.2449, 0.6167, 0.1987], ["Sn", 0.6291, 0.8284, 0.5703], ["Si", 0.215, 0.2342, 0.0471], ["O", 0.1956, 0.9627, 0.556], ["O", 0.0185, 0.206, 0.5742], ["O", 0.3028, 0.4991, 0.6505], ["O", 0.3679, 0.0251, 0.9282], ["Si", 0.6725, 0.131, 0.8075], ["O", 0.1997, 0.7271, 0.135], ["O", 0.8811, 0.5336, 0.1178], ["Sn", 0.2744, 0.3742, 0.535], ["Sn", 0.1401, 0.1168, 0.5096], ["O", 0.7789, 0.1792, 0.3546]]}, "structure_after_r2scan": {"lattice_angstrom": [[11.952, 0.083, -0.353], [0.083, 11.687, -0.129], [-0.353, -0.129, 12.672]], "sites_fractional": [["Si", 0.7942, 0.6624, 0.9205], ["O", 0.2544, 0.5415, 0.8785], ["O", 0.5947, 0.8557, 0.7438], ["O", 0.26, 0.213, 0.5918], ["O", 0.3692, 0.2042, 0.0773], ["O", 0.8357, 0.7934, 0.9124], ["Si", 0.8545, 0.8501, 0.4955], ["Si", 0.572, 0.3719, 0.2234], ["O", 0.5772, 0.4236, 0.1066], ["Sn", 0.1327, 0.7999, 0.4911], ["O", 0.2883, 0.5265, 0.0942], ["O", 0.5891, 0.062, 0.8616], ["Sn", 0.3729, 0.459, 0.8043], ["O", 0.798, 0.1792, 0.5909], ["O", 0.3898, 0.2956, 0.7764], ["O", 0.9953, 0.2743, 0.3246], ["O", 0.6803, 0.8518, 0.1907], ["Sn", 0.0998, 0.0277, 0.0657], ["O", 0.7839, 0.6638, 0.2515], ["O", 0.9954, 0.9279, 0.9899], ["Sn", 0.4461, 0.7175, 0.3909], ["Si", 0.9551, 0.493, 0.0029], ["O", 0.7071, 0.5861, 0.4799], ["O", 0.013, 0.1065, 0.1703], ["Si", 0.8016, 0.3403, 0.8887], ["Sn", 0.3044, 0.6667, 0.6451], ["O", 0.2323, 0.956, 0.1295], ["O", 0.3949, 0.8873, 0.312], ["O", 0.7946, 0.783, 0.5872], ["O", 0.5512, 0.2655, 0.9565], ["O", 0.431, 0.0404, 0.679], ["O", 0.6681, 0.4315, 0.2979], ["O", 0.9058, 0.7742, 0.1143], ["O", 0.7341, 0.0664, 0.2187], ["Sn", 0.5595, 0.698, 0.8038], ["Sn", 0.4633, 0.9367, 0.8158], ["O", 0.1452, 0.8445, 0.3465], ["O", 0.597, 0.6674, 0.6363], ["O", 0.3626, 0.8304, 0.6968], ["Si", 0.0254, 0.1354, 0.2938], ["Si", 0.5798, 0.3972, 0.9811], ["O", 0.7431, 0.6512, 0.0376], ["Sn", 0.487, 0.1225, 0.9943], ["O", 0.147, 0.7102, 0.6215], ["O", 0.869, 0.9804, 0.5498], ["O", 0.3661, 0.1092, 0.2679], ["Sn", 0.3686, 0.924, 0.5667], ["Si", 0.2188, 0.4841, 0.986], ["O", 0.8183, 0.3746, 0.7666], ["O", 0.3115, 0.7482, 0.4959], ["Si", 0.6539, 0.1362, 0.2958], ["Si", 0.6907, 0.9721, 0.1314], ["Sn", 0.246, 0.8367, 0.2328], ["Sn", 0.0852, 0.4203, 0.3522], ["O", 0.9029, 0.5793, 0.9142], ["Si", 0.7031, 0.7731, 0.2921], ["O", 0.3827, 0.0459, 0.4627], ["O", 0.4411, 0.3128, 0.5371], ["Sn", 0.4416, 0.2079, 0.6561], ["Sn", 0.8819, 0.2041, 0.4535], ["Si", 0.8819, 0.8649, 0.0171], ["O", 0.2479, 0.3495, 0.9617], ["Sn", 0.7919, 0.4866, 0.3887], ["O", 0.1662, 0.5196, 0.2621], ["O", 0.1602, 0.1466, 0.9822], ["O", 0.5026, 0.8397, 0.5023], ["O", 0.0884, 0.4982, 0.007], ["O", 0.8267, 0.369, 0.505], ["O", 0.6135, 0.4441, 0.6117], ["O", 0.7654, 0.2062, 0.8855], ["O", 0.1495, 0.1039, 0.3474], ["O", 0.769, 0.8423, 0.3894], ["O", 0.5694, 0.0121, 0.0828], ["O", 0.7055, 0.4155, 0.9428], ["O", 0.4453, 0.3901, 0.2638], ["O", 0.5877, 0.2323, 0.2223], ["Sn", 0.3328, 0.2698, 0.2509], ["O", 0.244, 0.321, 0.3732], ["O", 0.7032, 0.6266, 0.8295], ["Sn", 0.7346, 0.3333, 0.6359], ["O", 0.564, 0.0467, 0.3414], ["O", 0.9141, 0.365, 0.9648], ["O", 0.6541, 0.9979, 0.5697], ["O", 0.9718, 0.7948, 0.4717], ["O", 0.4987, 0.4836, 0.9121], ["O", 0.9417, 0.5097, 0.3494], ["O", 0.4248, 0.6137, 0.751], ["O", 0.5882, 0.719, 0.3234], ["O", 0.4799, 0.577, 0.4783], ["O", 0.9326, 0.0754, 0.3609], ["O", 0.7705, 0.0447, 0.744], ["O", 0.4859, 0.7986, 0.905], ["Si", 0.5992, 0.5626, 0.5478], ["Si", 0.4312, 0.0228, 0.3455], ["O", 0.6207, 0.2171, 0.7111], ["O", 0.1976, 0.2833, 0.1542], ["O", 0.1405, 0.4585, 0.4972], ["O", 0.3367, 0.6707, 0.2705], ["Si", 0.7724, 0.0455, 0.616], ["O", 0.7855, 0.9569, 0.0462], ["Si", 0.8384, 0.6564, 0.1353], ["Si", 0.2389, 0.5989, 0.1928], ["Sn", 0.6399, 0.8306, 0.5981], ["Si", 0.2406, 0.2418, 0.0389], ["O", 0.1954, 0.956, 0.5533], ["O", 0.0236, 0.1965, 0.544], ["O", 0.2983, 0.4891, 0.6504], ["O", 0.3756, 0.0356, 0.907], ["Si", 0.6848, 0.1306, 0.8052], ["O", 0.1752, 0.7119, 0.1459], ["O", 0.9138, 0.5399, 0.1181], ["Sn", 0.2817, 0.3722, 0.5278], ["Sn", 0.1573, 0.1154, 0.5027], ["O", 0.7261, 0.1997, 0.3887]]}, "run_times": ["r²SCAN and HSE06 on the channel's crystal in our DFT code (8 atoms): 8 s on 16 vCPUs (Intel Xeon).", "melt, quench and vibrations of the glass with PET-MAD, 6 runs (114 atoms): 2,376 to 2,597 s each on 4 vCPUs (AMD EPYC).", "r²SCAN relaxation of the glass in our DFT code, 6 runs (114 atoms): 171 to 1,532 s each on 16 vCPUs (AMD EPYC, Intel Xeon).", "levels of the glass in our DFT code, once with HSE06 and twice with dielectric-dependent PBE0, 6 runs (114 atoms): 334 to 746 s each on 16 vCPUs (AMD EPYC, Intel Xeon).", "melt and quench of the insulator on the channel with PET-MAD, 10 runs (288 atoms): 1,012 to 2,187 s each on 16 vCPUs (AMD EPYC, Intel Xeon).", "r²SCAN relaxation of the stack in our DFT code, 10 runs (384 atoms): 265 to 891 s each on 16 vCPUs (AMD EPYC, Intel Xeon)."]}